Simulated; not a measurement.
{"formula": "VW7", "space_group": "R-3m", "property": "electric field gradients and quadrupole couplings", "method": {"name": "r²SCAN", "program": "dft", "known_error": "In our tests on 74 crystals, 83 quadrupole couplings of various elements lay typically 10% from the measured ones, and within 25% four times in five, though small ones can be far off."}, "notes": ["The gradients are for atoms at rest. Vzz is the tensor's principal value of largest size. A coupling is the size of eQVzz/h, for the isotope's tabulated quadrupole moment Q (Stone, IAEA, INDC(NDS)-0833, 2021). A site's number counts its element's sites in the structure's order.", "Spin–orbit coupling is left out, which can move the gradients at and beside W. In our tests it moved some heavy elements' by next to nothing, and Bi's in Bi₂Se₃ by over half.", "We haven't compared a gradient at W1, W2 and W3 with measurement, so the known error doesn't cover it."], "caution": "Some of these results are doubtful; see the notes after them.", "structure": {"cell": {"a": 8.894, "c": 10.915}, "sites": [["V", "6c", 0, 0, 0.1244], ["W", "6c", 0, 0, 0.3741], ["W", "18h", 0.1657, 0.8343, 0.2079], ["W", "18h", 0.1657, 0.8343, 0.9579]], "relaxed_in": "r²SCAN", "starting_structure": "a calculated one from the Alexandria database"}, "values": {"sites": {"V": {"Vzz_1e21_V_per_m2": 0.5, "asymmetry": 0.0, "Vzz_axis": "along c (along its bonds to V and W)", "isotope": "51V", "quadrupole_coupling_size_MHz": 0.63, "highest_NQR_line_MHz": 0.135}, "W1": {"Vzz_1e21_V_per_m2": 2.84, "asymmetry": 0.0}, "W2": {"Vzz_1e21_V_per_m2": 2.74, "asymmetry": 0.09}, "W3": {"Vzz_1e21_V_per_m2": 3.21, "asymmetry": 0.71}}}, "ground_state": {"method": "r²SCAN", "program": "dft", "energy_above_hull_meV_per_atom": 0, "magnetic_order": "none"}, "notes_on_the_results": {"notes": ["By Löwdin's projections, V's d orbitals hold 3.91 electrons, and dxy + dx²−y² − (dxz + dyz)/2 − dz² is 0.00, with z along the axis of Vzz. These counts move charge from anions to cations, so they compare only between sites with like neighbours, and to about 0.03 electron. A positive imbalance makes Vzz more positive, but uneven p orbitals, which aren't counted, often outweigh it.", "At W1, W2 and W3, a coarser mesh of k-points may change the gradient by up to a quarter, or by 0.04 × 10²¹ V/m² where it is small."]}, "run_times": {"this_property": ["r²SCAN single point with electric field gradients, 2 runs (16 atoms): 16 s (500 k-points) and 20 s (686 k-points) on 16 vCPUs (Intel Xeon).", "r²SCAN single point (16 atoms, 500 k-points): 19 s on 16 vCPUs (Intel Xeon).", "Together these used 15 vCPU-minutes."]}}